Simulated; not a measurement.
{"material": "amorphous SiO₂/largely crystalline HfO₂ with an oxide layer of 75% Sn and 25% Ge", "family": "dipole layers between amorphous silica and largely crystalline hafnia", "design": {"dopant": "Sn", "codopant": "Ge", "share": 25}, "added_cations_1e14_per_cm2": {"Ge": 1.81, "Sn": 5.44}, "method": "Learned potentials made this structure. NEP89 quenched the two films, and PET-MAD relaxed them, and then, with every mass set to 25 u, melted the middle of the stack at 5000 K, held it at 3200 K for 4.5 ps, cooled it to 1400 K in 9 ps and then to 100 K, and relaxed it. r²SCAN at 500 eV (PAW, Γ point, dipole correction) then relaxed it for up to 12 steps, towards 0.12 eV/Å. Atoms tagged 0 stayed where the potentials put them, and those tagged 2 moved as one body. The undoped stacks' and crystalline oxides' values were calculated beforehand in the DFT code, with the same PAW files. A threshold shift is the vacuum step of a blank, which is the same stack with a layer of HfO₂, less this stack's.", "check_against_measurements": "This method missed its check: for six elements, differences between mean shifts were 0.32 V off, where 0.25 was allowed and predicting no change gives 0.44. That supports a large change's direction, and not its size. The other quantities are unchecked. No measured shift was compared for Ge. No measured shift was compared for Sn.", "limits": "There is no silicon channel, gate metal or fixed charge, and the layer was put at the interface by hand. The potentials have no explicit long-range electrostatics. PET-MAD's energies favour large dipoles more than r²SCAN's do, so it probably exaggerates differences between layers. The slab's free faces can set its gap. The melt's height is fixed by an assumed volume for each oxide, which the added thickness mostly repeats.", "note": "This is one small glass. Its step scatters from glass to glass by 0.6 to 1.2 V, depending on the layer, so only the mean of many is a prediction. A state's shares are as the DFT code divides it among the atoms, and another division would give other shares.", "zero_of_the_shifts": "The blank only adds HfO₂ to HfO₂, which should shift nothing, yet its vacuum step lies 0.26 ± 0.05 V from that of the stack with no layer, for an unknown cause. So the zero of these shifts is unsure by about that much, and those from the blank were mostly more negative than the measured ones.", "threshold_shift_of_all_cells_V": {"mean": 0.03, "standard_error": 0.074, "cells": 123, "mean_from_the_stack_with_no_layer": 0.295}, "r2SCAN": {"vacuum_step_hafnia_less_silica_eV": -1.071, "slab_gap_eV": 1.816, "highest_filled_state_shares": {"O": 0.93, "Si": 0.0, "Hf": 0.07, "Ge": 0.0, "Sn": 0.0}, "lowest_empty_state_shares": {"O": 0.55, "Si": 0.02, "Hf": 0.03, "Ge": 0.02, "Sn": 0.38}, "threshold_shift_V": -0.853, "largest_force_left_eV_per_angstrom": 0.079, "dopants": {"Ge": {"effective_coordination_number": 4.4, "oxygen_bond_angstrom": 1.811, "share_of_its_oxygens_on_Si": 0.0, "share_of_its_oxygens_on_Hf": 0.78}, "Sn": {"effective_coordination_number": 5.06, "oxygen_bond_angstrom": 2.047, "share_of_its_oxygens_on_Si": 0.29, "share_of_its_oxygens_on_Hf": 0.58}}, "Si_O_Si_bridges": 44, "oxygens_on_one_Si": 8, "O_O_bonds": 0}, "structure_from_the_learned_potentials": {"cell_angstrom": [10.5, 10.5, 29.0], "elements": "O O O O O Si O Si O O O O Si O Si O Si O Si O O O O Si O Si Si Si O Si O O O Si O Si Si O Si Si O O Si O O Si O Si O O O O O O O Si Si O O O O Si O O O O O O Si O O Si O O O O Hf O Hf Hf Hf Hf O O O O O O O Hf O O O O O O Hf O Hf Hf O O O O O O Hf O O O O Hf O Hf O O O Hf O Hf O O O O Hf O O O O O Hf Hf Hf O O Hf Hf O O Hf O Hf Hf Hf Ge O O Sn O O Sn Sn Sn O O O O O O Sn O O O Sn O O Ge O", "tags": "111010001010100110011111111010010001111111010010001100111010000001000010112111222221212221211121221211112122112121212222221122122212111112112112111111111111111111111111", "positions_angstrom": [[4.167, 1.764, 10.291], [2.519, 7.723, 9.792], [5.678, 5.932, 11.332], [7.817, 4.798, 7.876], [10.455, 4.244, 12.042], [1.522, 1.25, 6.125], [5.402, 3.393, 7.619], [4.64, 0.647, 6.256], [5.983, 10.073, 12.967], [2.52, 8.545, 5.305], [4.082, 4.649, 9.654], [1.077, 5.396, 6.606], [4.492, 0.454, 9.371], [9.558, 6.74, 7.837], [8.636, 4.002, 6.719], [9.526, 1.0, 9.32], [2.944, 7.643, 11.366], [3.071, 0.876, 6.011], [10.462, 2.067, 8.478], [4.323, 8.406, 11.656], [1.844, 8.346, 12.312], [7.524, 6.718, 9.6], [3.7, 1.355, 12.929], [9.677, 5.543, 11.49], [10.451, 1.588, 11.724], [0.252, 8.515, 12.098], [5.667, 9.277, 11.607], [1.106, 8.886, 6.022], [8.147, 5.766, 12.026], [4.436, 5.568, 5.624], [0.708, 10.421, 5.562], [0.616, 3.005, 9.637], [4.964, 9.688, 5.622], [10.241, 6.297, 6.417], [1.336, 2.779, 5.519], [7.78, 4.665, 16.457], [4.334, 5.086, 11.186], [8.263, 0.174, 11.674], [3.665, 2.398, 11.706], [9.627, 0.444, 10.878], [3.136, 6.054, 11.693], [9.587, 5.194, 9.91], [2.011, 4.146, 6.152], [10.486, 9.542, 10.867], [1.316, 8.785, 7.649], [4.153, 4.334, 8.103], [2.173, 2.999, 11.678], [5.995, 3.208, 6.094], [0.04, 7.7, 5.639], [4.352, 5.691, 7.244], [10.332, 6.988, 11.739], [2.187, 3.102, 20.353], [7.597, 3.036, 5.989], [9.241, 5.176, 5.75], [3.066, 10.182, 9.245], [0.635, 2.976, 11.251], [7.087, 6.637, 11.153], [9.753, 3.099, 7.46], [6.954, 8.182, 11.668], [5.626, 4.54, 5.23], [3.855, 8.33, 7.544], [4.02, 8.399, 5.914], [4.667, 7.1, 5.178], [5.421, 1.825, 5.49], [1.115, 1.322, 7.67], [5.6, 10.095, 10.203], [2.792, 3.655, 7.505], [5.012, 0.698, 7.84], [2.661, 8.774, 8.566], [3.067, 4.83, 5.11], [4.547, 3.73, 12.038], [8.626, 5.834, 8.805], [8.658, 6.019, 16.532], [4.035, 4.141, 18.609], [2.276, 2.018, 23.889], [3.079, 2.997, 15.8], [3.978, 2.357, 19.924], [6.238, 5.587, 20.204], [7.526, 8.415, 23.462], [2.274, 5.829, 22.367], [0.525, 8.416, 23.465], [0.526, 3.165, 23.464], [7.526, 6.942, 22.074], [6.297, 7.271, 17.098], [0.525, 9.667, 21.88], [6.095, 1.963, 16.178], [0.526, 1.694, 22.074], [5.776, 7.27, 23.888], [0.526, 4.417, 21.882], [4.887, 3.582, 16.864], [9.273, 9.709, 23.835], [4.161, 7.915, 14.837], [0.749, 2.201, 18.149], [0.536, 5.111, 15.498], [9.274, 2.018, 23.888], [9.417, 0.079, 20.017], [4.026, 8.415, 23.465], [7.524, 1.692, 22.074], [3.855, 9.368, 19.781], [5.775, 5.829, 22.366], [4.246, 5.505, 16.513], [9.523, 5.88, 20.31], [6.849, 4.347, 17.806], [10.412, 7.0, 18.104], [2.275, 7.268, 23.89], [5.778, 2.939, 20.463], [5.774, 0.58, 22.364], [9.275, 7.268, 23.89], [5.897, 8.743, 20.096], [2.596, 0.582, 20.042], [4.023, 4.415, 21.883], [0.558, 3.989, 19.8], [7.525, 9.666, 21.878], [0.678, 0.268, 18.835], [4.023, 9.665, 21.881], [2.119, 7.16, 16.721], [2.273, 9.71, 23.838], [2.274, 0.58, 22.365], [0.526, 6.943, 22.075], [9.275, 0.58, 22.363], [5.775, 2.019, 23.889], [5.774, 4.461, 23.84], [9.599, 0.175, 17.266], [8.026, 8.37, 18.677], [7.525, 3.164, 23.465], [4.025, 1.693, 22.075], [4.36, 1.805, 17.944], [4.025, 6.942, 22.078], [7.523, 4.416, 21.881], [2.272, 4.46, 23.841], [7.39, 10.255, 19.534], [9.275, 5.829, 22.365], [7.375, 3.755, 19.835], [1.456, 10.02, 17.053], [5.369, 0.494, 20.125], [0.039, 10.168, 15.461], [3.038, 5.848, 18.213], [9.275, 4.458, 23.838], [4.13, 7.288, 19.046], [6.201, 7.148, 19.101], [5.776, 9.71, 23.838], [0.396, 7.364, 19.922], [8.032, 1.45, 16.787], [4.025, 3.164, 23.466], [0.377, 6.565, 16.484], [1.911, 9.912, 14.588], [10.068, 8.125, 15.849], [8.158, 8.046, 16.68], [1.867, 5.99, 20.076], [4.177, 0.168, 15.563], [5.538, 6.687, 15.389], [2.781, 1.294, 14.64], [7.882, 9.68, 13.411], [9.932, 9.117, 13.4], [8.553, 0.265, 14.981], [7.556, 1.686, 18.711], [6.528, 4.882, 15.353], [6.743, 10.215, 17.345], [4.172, 9.586, 17.76], [1.044, 3.341, 16.444], [7.271, 8.123, 14.818], [0.811, 1.742, 15.163], [1.711, 8.857, 19.485], [2.995, 8.953, 16.117], [9.288, 3.201, 19.986], [1.318, 4.705, 17.935], [5.152, 0.503, 17.021], [8.714, 3.332, 16.286]]}, "structure_after_r2SCAN": {"cell_angstrom": [10.5, 10.5, 29.0], "elements": "O O O O O Si O Si O O O O Si O Si O Si O Si O O O O Si O Si Si Si O Si O O O Si O Si Si O Si Si O O Si O O Si O Si O O O O O O O Si Si O O O O Si O O O O O O Si O O Si O O O O Hf O Hf Hf Hf Hf O O O O O O O Hf O O O O O O Hf O Hf Hf O O O O O O Hf O O O O Hf O Hf O O O Hf O Hf O O O O Hf O O O O O Hf Hf Hf O O Hf Hf O O Hf O Hf Hf Hf Ge O O Sn O O Sn Sn Sn O O O O O O Sn O O O Sn O O Ge O", "tags": "111010001010100110011111111010010001111111010010001100111010000001000010112111222221212221211121221211112122112121212222221122122212111112112112111111111111111111111111", "positions_angstrom": [[4.138, 1.848, 10.148], [2.573, 7.688, 9.76], [5.724, 5.91, 11.37], [7.817, 4.798, 7.876], [10.405, 4.144, 12.024], [1.522, 1.25, 6.125], [5.402, 3.393, 7.619], [4.64, 0.647, 6.256], [6.092, 10.083, 12.956], [2.52, 8.545, 5.305], [4.113, 4.67, 9.649], [1.077, 5.396, 6.606], [4.483, 0.47, 9.356], [9.558, 6.74, 7.837], [8.636, 4.002, 6.719], [9.524, 0.987, 9.278], [3.014, 7.627, 11.327], [3.071, 0.876, 6.011], [10.462, 2.067, 8.478], [4.37, 8.416, 11.632], [1.887, 8.326, 12.223], [7.533, 6.718, 9.6], [3.795, 1.233, 12.696], [9.691, 5.475, 11.462], [10.555, 1.463, 11.662], [0.311, 8.435, 11.95], [5.701, 9.307, 11.606], [1.106, 8.886, 6.022], [8.188, 5.787, 12.026], [4.436, 5.568, 5.624], [0.708, 10.421, 5.562], [0.625, 2.988, 9.639], [4.964, 9.688, 5.622], [10.241, 6.297, 6.417], [1.336, 2.779, 5.519], [8.102, 4.506, 16.194], [4.375, 5.077, 11.182], [8.329, 0.116, 11.594], [3.685, 2.398, 11.606], [9.687, 0.366, 10.794], [3.19, 6.05, 11.692], [9.55, 5.122, 9.891], [2.011, 4.146, 6.152], [10.508, 9.443, 10.706], [1.316, 8.785, 7.649], [4.153, 4.334, 8.103], [2.191, 2.994, 11.683], [5.995, 3.208, 6.094], [0.04, 7.7, 5.639], [4.352, 5.691, 7.244], [10.419, 6.895, 11.636], [2.51, 2.945, 20.044], [7.597, 3.036, 5.989], [9.241, 5.176, 5.75], [3.065, 10.177, 9.255], [0.655, 2.907, 11.249], [7.115, 6.64, 11.153], [9.753, 3.099, 7.46], [6.978, 8.19, 11.632], [5.626, 4.54, 5.23], [3.855, 8.33, 7.544], [4.02, 8.399, 5.914], [4.667, 7.1, 5.178], [5.421, 1.825, 5.49], [1.115, 1.322, 7.67], [5.594, 10.162, 10.226], [2.792, 3.655, 7.505], [5.012, 0.698, 7.84], [2.661, 8.774, 8.566], [3.067, 4.83, 5.11], [4.569, 3.706, 12.009], [8.626, 5.834, 8.805], [8.985, 5.851, 16.326], [4.378, 3.987, 18.352], [2.637, 1.793, 23.613], [3.339, 2.841, 15.574], [4.31, 2.199, 19.692], [6.589, 5.378, 19.931], [7.887, 8.19, 23.186], [2.635, 5.604, 22.091], [0.886, 8.191, 23.189], [0.887, 2.94, 23.188], [7.887, 6.717, 21.798], [6.625, 7.084, 16.845], [0.886, 9.442, 21.604], [6.413, 1.815, 15.933], [0.887, 1.469, 21.798], [6.138, 7.045, 23.612], [0.887, 4.192, 21.606], [5.199, 3.407, 16.61], [9.634, 9.484, 23.559], [4.505, 7.793, 14.611], [1.058, 2.077, 17.877], [0.861, 4.994, 15.227], [9.636, 1.793, 23.612], [9.779, -0.131, 19.759], [4.387, 8.19, 23.189], [7.886, 1.468, 21.798], [4.217, 9.166, 19.518], [6.136, 5.604, 22.09], [4.556, 5.314, 16.221], [9.911, 5.695, 20.028], [7.165, 4.147, 17.526], [10.792, 6.89, 17.867], [2.636, 7.044, 23.614], [6.119, 2.738, 20.231], [6.136, 0.355, 22.088], [9.636, 7.043, 23.614], [6.256, 8.539, 19.845], [2.954, 0.408, 19.785], [4.384, 4.19, 21.607], [0.88, 3.853, 19.523], [7.886, 9.441, 21.602], [1.037, 0.148, 18.597], [4.384, 9.44, 21.605], [2.475, 7.017, 16.451], [2.634, 9.485, 23.562], [2.636, 0.355, 22.089], [0.887, 6.718, 21.799], [9.636, 0.355, 22.087], [6.136, 1.794, 23.613], [6.136, 4.236, 23.564], [9.916, 0.051, 17.047], [8.37, 8.191, 18.411], [7.886, 2.94, 23.189], [4.387, 1.468, 21.799], [4.687, 1.642, 17.707], [4.386, 6.716, 21.802], [7.884, 4.191, 21.605], [2.633, 4.235, 23.565], [7.73, 10.058, 19.277], [9.637, 5.604, 22.089], [7.706, 3.53, 19.577], [1.766, 9.883, 16.833], [5.725, 0.292, 19.856], [0.301, 10.027, 15.251], [3.371, 5.678, 17.963], [9.636, 4.233, 23.562], [4.497, 7.104, 18.758], [6.552, 6.951, 18.852], [6.137, 9.486, 23.561], [0.754, 7.239, 19.696], [8.352, 1.33, 16.577], [4.386, 2.939, 23.19], [0.743, 6.424, 16.254], [2.182, 9.757, 14.397], [10.392, 7.963, 15.609], [8.488, 7.846, 16.429], [2.22, 5.834, 19.798], [4.466, 0.044, 15.333], [5.834, 6.517, 15.15], [3.025, 1.136, 14.468], [7.996, 9.618, 13.314], [10.044, 9.065, 13.247], [8.795, 0.178, 14.822], [7.884, 1.517, 18.504], [6.875, 4.74, 15.077], [7.071, 10.073, 17.113], [4.515, 9.421, 17.5], [1.306, 3.22, 16.176], [7.566, 7.988, 14.598], [1.062, 1.603, 14.925], [2.111, 8.67, 19.232], [3.311, 8.815, 15.887], [9.635, 3.027, 19.718], [1.623, 4.586, 17.643], [5.48, 0.349, 16.778], [9.069, 3.194, 16.032]]}, "run_times": ["melt and quench of 2 cells with the learned potential PET-MAD, 64 runs (168 atoms): 3,478 to 8,667 s each on 4 vCPUs (AMD EPYC).", "r²SCAN relaxation, 128 runs (168 atoms): 98 to 833 s each on 16 vCPUs (AMD EPYC, Intel Xeon).", "HSE06 single point, 4 runs (168 atoms): 520 to 907 s each on 16 vCPUs (AMD EPYC, Intel Xeon)."]}